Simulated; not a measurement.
{"formula": "LaPd4In2Ga", "space_group": "R-3m", "property": "orbital make-up of the electronic states", "method": {"name": "r²SCAN, with Löwdin's projections of the states", "program": "our DFT code", "known_error": "In our tests on 61 crystals, our DFT code and VASP agreed within 0.05 eV on a centre and 1 point on a share nine times in ten, but another choice of orbitals often changes a share by 10 to 60% of itself, and typically moves a centre by 0.1 eV, or by 0.3 for an early metal's d and 0.7 for a metal's p."}, "notes": ["Our DFT code projects the states on free atoms' orbitals, made orthogonal by Löwdin's method, and our own script averages over energy, so counts and shares are approximate.", "A shell's centre is the mean energy of the middle 80% of its filled states, over all its element's atoms, and its marks are the means around their 10% and 90% points. Its count includes its share of the bonds, so a formally empty shell has one too.", "Energies are from the Fermi level, and states are counted down to −12 eV, or −17 for La 5d, In 5s, In 5p, Ga 4s and Ga 4p. A shell may have gaps between its marks, so its centre is a mean and needn't be a level. Weight in a distant band can pull a mark far out, and the centre too.", "Densities of states are of both spins, and are converged to about 5%, except beside narrow peaks and in dips. Those at the Fermi level are averaged over about 0.1 eV, so beside a steep edge they take in its tail.", "The rest of the states lies in shells that aren't named, such as most elements' outer s, or in no orbital, as between the atoms. Most metals' empty p shells aren't projected on, so their neighbours' counts and shares take in part of that weight.", "The d shell of La is wide enough to take in part of the neighbours' states, so its weight in the filled states and at the Fermi level can be too high.", "The f shell of La is empty in the free atom, so its count is mixed in from other states, and its weight in the filled states and at the Fermi level depends much on the projection.", "These states are calculated without spin–orbit coupling, which would split In 5p."], "structure": {"cell": {"a": 4.501, "c": 26.623}, "sites": [["La", "3a", 0, 0, 0], ["Pd", "6c", 0, 0, 0.137], ["Pd", "6c", 0, 0, 0.4043], ["In", "6c", 0, 0, 0.2419], ["Ga", "3b", 0, 0, 0.5]], "relaxed_in": "r²SCAN", "starting_structure": "a calculated one from the Alexandria database"}, "values": {"filled_shells": {"La 5d": {"electrons_per_atom": 1.9, "centre_eV": -2.02, "lower_mark_eV": -5.2, "upper_mark_eV": -0.2}, "La 4f": {"electrons_per_atom": 0.1, "centre_eV": -1.82, "lower_mark_eV": -4.0, "upper_mark_eV": -0.2}, "Pd 4d": {"electrons_per_atom": 9.3, "centre_eV": -3.27, "lower_mark_eV": -4.7, "upper_mark_eV": -2.0}, "In 5s": {"electrons_per_atom": 1.1, "centre_eV": -6.08, "lower_mark_eV": -8.0, "upper_mark_eV": -1.7}, "In 5p": {"electrons_per_atom": 2.0, "centre_eV": -2.94, "lower_mark_eV": -6.3, "upper_mark_eV": -0.4}, "Ga 4s": {"electrons_per_atom": 1.1, "centre_eV": -7.01, "lower_mark_eV": -9.2, "upper_mark_eV": -1.3}, "Ga 4p": {"electrons_per_atom": 2.1, "centre_eV": -4.12, "lower_mark_eV": -7.2, "upper_mark_eV": -0.7}}, "states_at_the_fermi_level_per_eV_per_atom": 0.48, "mean_states_per_eV_per_atom_in_ranges_from_the_fermi_level": {"−1.5 to 0 eV": 0.44, "−0.3 to 0 eV": 0.45, "0 to 0.3 eV": 0.5, "0 to 1.5 eV": 0.46}, "shares_at_the_fermi_level_percent": {"In 5p": 26, "Pd 4d": 24, "La 5d": 23, "Ga 4p": 8, "In 5s": 4, "Ga 4s": 2, "La 4f": 2, "the rest": 11}, "states_at_the_fermi_level_per_eV_per_atom_of_its_element": {"La 5d": 0.88, "La 4f": 0.077, "Pd 4d": 0.23, "In 5s": 0.073, "In 5p": 0.5, "Ga 4s": 0.086, "Ga 4p": 0.33}}, "ground_state": {"method": "r²SCAN", "program": "our DFT code", "energy_above_hull_meV_per_atom": 83, "magnetic_order": "none"}, "notes_on_the_results": {"notes": ["Within 1.5 eV of the Fermi level the density of states, per eV and atom and averaged over about 0.1 eV, is highest (0.61) at −0.75 eV. Within 1.5 eV of the Fermi level it is lowest (0.29) at −1.40 eV."]}, "run_times": {"this_property": ["Our DFT code, r²SCAN single point with density of states (8 atoms, 9×9×9 k-mesh, 17×17×17 k-mesh for the density of states): 27 s on 16 vCPUs (AMD EPYC)."]}}